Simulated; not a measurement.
{"material": "amorphous Al₅₇Si₁₉Lu₁₅Ba₉ oxide", "family": "amorphous high-κ oxides", "design": {"base": "Al", "second": "Ba", "second_percent": 9, "third": "Lu", "third_percent": 15, "fourth": "Si", "fourth_percent": 19, "nitrogen": 0}, "nominal_atomic_percent": {"Al": 22.35, "Ba": 3.53, "Lu": 5.88, "O": 60.78, "Si": 7.45}, "method": "One cell of this glass, which learned potentials quenched from the melt and DFT then relaxed. One cell's values scatter about the glass's. Springs kept the hot anions from pairing. So fast a quench leaves more disorder than a real glass has, and the composition may really crystallise or unmix. VASP then calculated the cells in r²SCAN+rVV10 at one k-point, without spin. A cell counts as relaxed if no force is over 0.15 eV/Å. A learned potential proposes how the ions follow a strain or a field, and directions in which it slides are pinned. That can leave one cell's modulus a fifth too high. The moduli are Voigt's averages, an upper bound. Neighbours are counted within 1.32 times the cation's usual distance to its three nearest anions, and their means are over the cations. The mean bond length averages each kind of bond's median. The formation energy is from the elements' crystals and molecules, whose runs had their own cutoff and k-meshes, with no correction. The electrons' responses are plain r²SCAN's. The spectrum is of independent electrons on a finer mesh, with the empty bands raised by HSE06's shift. Tauc's line is fitted where α is 30,000 to 200,000 per cm, and no gap is given where it ends well below the cells' lowest transitions. The index is at 633 nm, from ε∞ in a finite field, with that spectrum's dispersion.", "check_against_measurements": {"summary": "Against measurements on dense films and bulk glasses of oxides and oxynitrides, this method's mean error, and its root-mean-square error in a change, were: density 1% low and 5% (45 cases); Young's modulus 18% low and 21% (29 cases); index 1% high and 3% (34 cases); dielectric constant κ 3% low and 37% (76 cases); Tauc gap 13% low and 23% (31 cases, and 1 with no value). Over amorphous materials of all sorts, they were 1% high and 2% for 50 bond lengths, and 1% high and 13% for 53 coordination numbers. No formation energy or thermal conductivity was compared.", "properties": {"density": {"bar": "met", "least_change_taken_as_resolved": "12%"}, "Young's modulus": {"bar": "missed, with an error in a change of 21% (23% among films), against a bar of 11% and 64% for predicting no change", "least_change_taken_as_resolved": "26%"}, "refractive index": {"bar": "missed, with an error in a change of 4.1% among films, against a bar of 3.5% and 19% for predicting no change", "least_change_taken_as_resolved": "7%"}, "dielectric constant κ": {"bar": "missed, with an error in a change of 37% (45% among films), against a bar of 15% and 90% for predicting no change", "least_change_taken_as_resolved": "57%"}, "Tauc gap": {"bar": "missed, with an error in a change of 23%, against a bar of 9% and 39% for predicting no change", "least_change_taken_as_resolved": "26%"}, "mean bond length": {"bar": "missed, with an error in a change of 2.7% among films, against a bar of 2% and 22% for predicting no change", "least_change_taken_as_resolved": "4%"}, "mean coordination number": {"bar": "missed, with an error in a change of 13% (15% among films), against a bar of 10% and 69% for predicting no change", "least_change_taken_as_resolved": "17%"}}}, "atoms_in_the_cell": {"Al": 22, "Ba": 4, "Lu": 6, "O": 60, "Si": 7}, "density_g_per_cm3": 4.416, "youngs_modulus_gpa": 117.026, "mean_coordination": 5.205, "mean_bond_length_angstrom": 2.069, "formation_energy_ev_per_atom": -3.293, "static_dielectric_constant": 9.434, "refractive_index": 1.706, "tauc_gap_ev": 5.784, "bulk_modulus_gpa": 88.497, "shear_modulus_gpa": 45.727, "electronic_dielectric_constant": 2.861, "hse06_gap_between_levels_at_gamma_ev": 5.053, "failures": [], "structure_from_the_learned_potential": {"cubic_cell_side_angstrom": 10.813, "positions_angstrom": {"Al": [[5.597, 3.802, 1.412], [8.017, 7.831, 3.928], [1.185, 1.329, 3.315], [1.234, 9.679, 1.233], [10.363, 3.737, 2.4], [0.86, 3.871, 8.676], [10.524, 6.375, 4.705], [5.346, 8.319, 0.758], [3.768, 10.617, 9.894], [2.909, 3.937, 2.512], [7.619, 6.475, 0.77], [10.308, 3.297, 5.267], [9.501, 8.551, 7.123], [2.21, 1.991, 6.672], [8.065, 1.892, 1.498], [9.754, 10.235, 2.793], [2.077, 4.983, 5.887], [0.603, 0.043, 5.722], [10.191, 0.968, 7.846], [4.616, 4.624, 4.546], [5.229, 9.008, 4.028], [1.448, 10.111, 8.817]], "Ba": [[4.092, 7.143, 8.549], [4.596, 0.695, 2.177], [8.236, 9.92, 10.15], [7.884, 0.582, 5.397]], "Lu": [[0.247, 1.761, 10.771], [3.753, 10.341, 6.191], [8.198, 2.83, 8.974], [7.443, 5.028, 6.499], [10.607, 6.897, 1.574], [7.926, 4.932, 3.398]], "O": [[6.419, 3.253, 7.407], [3.639, 8.605, 4.694], [2.826, 4.679, 4.291], [6.379, 2.272, 1.255], [8.546, 4.991, 8.462], [4.296, 3.833, 8.817], [4.279, 4.419, 6.299], [0.016, 0.113, 4.061], [2.108, 1.088, 5.123], [6.354, 6.708, 7.217], [6.464, 8.024, 4.837], [1.389, 0.714, 7.578], [5.013, 9.776, 10.692], [6.248, 5.16, 4.664], [1.986, 3.018, 9.771], [7.834, 8.939, 6.821], [9.222, 6.218, 10.783], [2.24, 9.593, 2.72], [3.277, 10.025, 8.352], [8.385, 1.065, 7.967], [5.583, 8.882, 2.371], [8.707, 6.498, 4.91], [1.635, 7.729, 0.822], [8.377, 0.353, 2.208], [10.637, 10.783, 9.361], [2.205, 5.289, 1.555], [5.213, 9.004, 6.98], [10.129, 10.172, 6.806], [0.09, 3.616, 0.822], [10.502, 1.796, 6.166], [8.873, 9.271, 4.001], [10.205, 5.391, 3.078], [3.361, 7.189, 2.785], [10.648, 7.518, 6.206], [9.345, 7.599, 8.606], [0.255, 2.833, 3.725], [8.682, 3.205, 2.462], [4.112, 1.486, 10.102], [2.494, 2.241, 2.5], [6.775, 5.063, 1.33], [1.237, 8.411, 8.275], [4.063, 3.761, 0.559], [8.209, 7.008, 2.362], [2.101, 10.317, 10.578], [8.776, 1.804, 10.718], [0.312, 4.912, 5.538], [10.351, 9.034, 1.54], [4.143, 7.017, 0.366], [0.271, 5.482, 8.96], [0.986, 7.43, 3.818], [4.709, 3.844, 2.953], [0.516, 0.55, 1.719], [8.618, 3.721, 5.224], [1.807, 3.659, 7.123], [2.29, 6.653, 6.531], [5.292, 10.664, 4.627], [1.695, 9.336, 5.901], [6.773, 7.71, 10.774], [10.382, 2.672, 8.711], [3.996, 1.889, 6.962]], "Si": [[2.855, 6.745, 1.313], [3.587, 2.995, 10.038], [4.795, 3.28, 7.358], [2.431, 8.245, 3.629], [6.472, 8.145, 6.531], [9.58, 6.081, 9.138], [1.329, 7.965, 6.731]]}}, "structure_relaxed_by_dft": {"cubic_cell_side_angstrom": 10.799, "positions_angstrom": {"Al": [[5.574, 3.794, 1.386], [8.007, 7.801, 3.935], [1.168, 1.31, 3.317], [1.234, 9.645, 1.238], [10.325, 3.707, 2.412], [0.854, 3.886, 8.664], [10.51, 6.355, 4.719], [5.373, 8.329, 0.773], [3.786, 10.607, 9.9], [2.868, 3.94, 2.471], [7.622, 6.467, 0.774], [10.334, 3.319, 5.274], [9.498, 8.558, 7.118], [2.042, 1.988, 6.598], [8.023, 1.858, 1.491], [9.739, 10.202, 2.766], [2.132, 4.967, 5.892], [0.627, 10.77, 5.68], [10.23, 0.965, 7.832], [4.571, 4.636, 4.502], [5.241, 9.009, 4.05], [1.479, 10.084, 8.827]], "Ba": [[4.106, 7.157, 8.539], [4.543, 0.686, 2.199], [8.27, 9.894, 10.173], [7.894, 0.582, 5.343]], "Lu": [[0.271, 1.763, 10.766], [3.745, 10.386, 6.21], [8.19, 2.822, 8.963], [7.437, 5.008, 6.497], [10.661, 6.822, 1.581], [7.893, 4.905, 3.387]], "O": [[6.33, 3.266, 7.361], [3.653, 8.605, 4.704], [2.782, 4.666, 4.238], [6.341, 2.252, 1.251], [8.533, 4.998, 8.465], [4.233, 3.861, 8.774], [4.175, 4.459, 6.256], [10.747, 0.137, 4.071], [2.11, 1.03, 5.049], [6.363, 6.707, 7.223], [6.466, 8.011, 4.848], [1.44, 0.631, 7.557], [5.033, 9.808, 10.735], [6.216, 5.109, 4.67], [1.958, 3.031, 9.779], [7.84, 8.946, 6.816], [9.217, 6.215, 10.776], [2.217, 9.587, 2.747], [3.306, 9.96, 8.381], [8.424, 1.101, 7.892], [5.592, 8.864, 2.393], [8.685, 6.464, 4.928], [1.673, 7.768, 0.817], [8.343, 0.308, 2.172], [10.653, 10.778, 9.352], [2.176, 5.322, 1.526], [5.221, 9.017, 6.972], [10.123, 10.18, 6.773], [0.059, 3.64, 0.827], [10.718, 1.872, 6.21], [8.873, 9.234, 3.986], [10.179, 5.35, 3.107], [3.356, 7.179, 2.805], [10.627, 7.5, 6.211], [9.337, 7.609, 8.602], [0.246, 2.817, 3.729], [8.653, 3.15, 2.474], [4.1, 1.501, 10.046], [2.44, 2.24, 2.438], [6.771, 5.037, 1.296], [1.235, 8.397, 8.273], [4.039, 3.775, 0.538], [8.182, 6.965, 2.38], [2.117, 10.331, 10.594], [8.765, 1.787, 10.708], [0.347, 4.912, 5.545], [10.34, 8.982, 1.528], [4.177, 7.028, 0.384], [0.274, 5.496, 8.956], [0.979, 7.401, 3.818], [4.677, 3.851, 2.917], [0.469, 0.513, 1.735], [8.632, 3.674, 5.251], [1.81, 3.671, 7.142], [2.308, 6.639, 6.529], [5.312, 10.672, 4.634], [1.693, 9.281, 5.873], [6.787, 7.711, 10.761], [10.381, 2.67, 8.711], [3.897, 1.917, 6.891]], "Si": [[2.878, 6.766, 1.314], [3.563, 3.007, 10.004], [4.699, 3.296, 7.305], [2.426, 8.238, 3.661], [6.479, 8.148, 6.534], [9.569, 6.093, 9.138], [1.329, 7.928, 6.737]]}}, "run_times": ["melt and quench on the learned potential PET-MAD-S 1.6 (with VASP's single points, to correct its pressure), 6 runs (97 to 100 atoms): 5,045 to 8,694 s each on 4 vCPUs (AMD EPYC).", "r²SCAN+rVV10 relaxation in VASP, 6 runs (97 to 100 atoms): 695 to 1,585 s each on 16 vCPUs (AMD EPYC, Intel Xeon).", "r²SCAN response to a field in VASP, 4 runs (99 to 100 atoms): 1,557 to 2,490 s each on 16 vCPUs (AMD EPYC).", "r²SCAN+rVV10 force constants in VASP, 4 runs (99 to 100 atoms): 661 to 1,089 s each on 16 vCPUs (AMD EPYC, Intel Xeon).", "r²SCAN+rVV10 elastic constants in VASP, 6 runs (97 to 100 atoms): 758 to 1,452 s each on 16 vCPUs (AMD EPYC, Intel Xeon).", "HSE06 levels in VASP, 4 runs (99 to 100 atoms): 201 to 259 s each on 16 vCPUs (AMD EPYC, Intel Xeon).", "r²SCAN optical spectrum in VASP, 4 runs (99 to 100 atoms): 340 to 765 s each on 16 vCPUs (AMD EPYC, Intel Xeon)."]}